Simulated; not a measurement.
{"formula": "Ba2GdInSe5", "space_group": "Cmc2_1", "property": "the band gap in LAK, TASK, mTASK or HLE17, semilocal stand-ins for a hybrid", "method": {"name": "a meta-GGA made for gaps, starting from the crystal as relaxed in r²SCAN+rVV10", "program": "VASP 6.6.1", "settings": {"functional": "TASK"}, "run_in": "TASK", "in_general": "Each meta-GGA is self-consistent on the ground state's structure and magnetic order, without spin–orbit coupling. Against measured gaps, our mean signed errors for s–p semiconductors and for insulators over 4.5 eV were: TASK +0.1 and −0.5 eV, mTASK +0.4 and +0.5, LAK −0.2 and −2.4, HLE17 −0.3 and −1.7, and r²SCAN −0.6 and −2.5. All were low for oxides with empty d shells, and TASK averaged −0.7 in oxides and fluorides. VASP gives the levels, and our own scripts find the band edges. Any check in GPAW calls Libxc through a wrapper of our own for LAK and HLE17, and makes some of its PAW files afresh.", "caveats": ["In an insulator, potentials of this kind put the f levels of Gd too near the Fermi level. So a real gap that involves them usually comes out too small, and is often missing where the shell holds electrons."]}, "notes": ["In an insulator, potentials of this kind put the f levels of Gd too near the Fermi level. So a real gap that involves them usually comes out too small, and is often missing where the shell holds electrons."], "values": {"band_gap_in_TASK_in_eV": 2.19, "excess_of_the_least_direct_gap_over_the_band_gap_in_TASK_in_eV": 0}, "structure": {"cell": {"a": 4.289, "b": 18.856, "c": 13.31}, "sites": [["Ba", "4a", 0, 0.1169, 0], ["Ba", "4a", 0, 0.1318, 0.3677], ["Gd", "4a", 0, 0.2106, 0.6645], ["In", "4a", 0, 0.4483, 0.2447], ["Se", "4a", 0, 0.049, 0.6316], ["Se", "4a", 0, 0.291, 0.0228], ["Se", "4a", 0, 0.3136, 0.3144], ["Se", "4a", 0, 0.3576, 0.6813], ["Se", "4a", 0, 0.4949, 0.9164]], "relaxed_in": "r²SCAN+rVV10", "starting_structure": "a measured one from the Crystallography Open Database"}, "notes_on_the_results": {"notes": ["Band gap in TASK, by VASP, on the structure and in the magnetic order that r²SCAN+rVV10 gave: 2.19 eV, direct. That is in the zone of the magnetic cell, which is twice as large as the crystal's primitive cell and folds its bands.", "Band gap in r²SCAN+rVV10 itself, by our DFT code in the ground state: 1.55 eV, direct.", "Moments within atomic spheres in TASK: Gd 7.04 μB (r²SCAN+rVV10 has 6.98)."]}, "run_times": {"this_calculation": ["VASP, TASK ground state and band-edge search, including its r²SCAN start (36 atoms, 12 k-points, spin-polarised): 7.6 h on 60 vCPUs (Intel Xeon)."]}}